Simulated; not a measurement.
{"formula": "LiTl2VCl6", "space_group": "C2/m", "property": "relaxed structure and formation energy", "method": {"name": "r²SCAN+U+rVV10 (U = 1 eV on V)", "program": "our DFT code", "known_error": "On oxides and halides with a U in our tests, it missed measured formation enthalpies by 0.03 eV per atom and volumes by 2% on average. Its competing phases and elements may have used any of our builds. Put on one zero, their energies agreed within 0.13 meV per atom in nine of ten, but about one magnetic run in fifty ended in another state."}, "notes": ["A learned potential took the relaxation's first steps, and DFT finished it. No distortion of lower symmetry was looked for, except any that an order of spins or orbitals brings, so the crystal may be unstable against one.", "The values with spin–orbit coupling rest on a further run, with no atom moved and the spins started along c. All the others leave it out. In our tests on six compounds, our DFT code and VASP differed by 0.01 eV per atom on average in the coupling's effect on the formation energy.", "The hull is built from a list of measured and predicted phases of these elements, in the same method. Most of those were relaxed by a learned potential and then loosely by DFT, which in a few left the potential's cell as it was.", "The energies of the metals with a U, and of O₂, F₂ and Cl₂, each have a shift that is fitted to measured formation enthalpies.", "A label such as Cl1 counts that element's sites, in the structure's order.", "The formation energy is relative to bcc Li, hcp Tl, V's fitted energy and Cl₂'s fitted energy.", "Our list of phases has no other structure of this formula, so none was compared.", "Its gap is called direct or indirect in the zone of the magnetic cell, which is twice as large as the crystal's primitive cell and folds its bands.", "In our tests on five chlorides and bromides, the gap in r²SCAN with a U was up to 1.5 eV too narrow.", "r²SCAN+U+rVV10 can choose the wrong magnetic order, or give one to a crystal that really has none.", "With a U, an order of the d orbitals can distort a crystal far more than it really does."], "caution": "Some of these results are doubtful; see the notes after them.", "structure": {"cell": {"a": 11.866, "b": 6.82, "c": 5.924, "beta": 90.27}, "sites": [["Li", "2a", 0, 0, 0], ["Tl", "4i", 0.3318, 0, 0.7224], ["V", "2c", 0, 0, 0.5], ["Cl", "4i", 0.1633, 0, 0.2639], ["Cl", "8j", 0.0811, 0.2452, 0.7354]], "relaxed_in": "r²SCAN+U+rVV10 (U = 1 eV on V)", "before_relaxation": {"source": "a calculated one, made by putting other elements into a structure from the Materials Project or the Crystallography Open Database and relaxing it with the learned potential PET-OMat", "space_group": "P-3m1", "cell": {"a": 7.083, "c": 6.12}, "sites": [["Li", "1a", 0, 0, 0], ["Tl", "2d", "1/3", "2/3", 0.3143], ["V", "1b", 0, 0, 0.5], ["Cl", "6i", 0.1578, 0.8422, 0.7299]]}}, "values": {"formation_energy_eV_per_atom": -1.509, "energy_above_hull_meV_per_atom": 0, "band_gap_eV": 1.49, "gap_is_direct": false, "least_direct_gap_eV": 1.61, "density_g_per_cm3": 4.71, "volume_Å3_per_atom": 23.97, "magnetic_order": "antiferromagnetic", "kind_of_order_is_decided_in_this_method": true, "net_moment_μB_per_formula_unit": 0.0, "formation_energy_with_spin_orbit_eV_per_atom": -1.47, "band_gap_with_spin_orbit_eV": 1.48, "dimensions_of_bonding": 3, "is_polar": false, "nearest_neighbours_Å": {"V–Cl": 2.38, "Li–Cl": 2.48, "Tl–Cl": 3.37}, "neighbours": {"Li": "6 Cl (2 at 2.48 and 4 at 2.49 Å) [LiCl₆ octahedron, angles 84 to 96°]", "Tl": "12 Cl at 3.37 to 3.79 Å", "V": "6 Cl (4 at 2.38 and 2 at 2.40 Å) [VCl₆ octahedron]", "Cl1": "1 V at 2.40 Å, 1 Li at 2.48 Å and 4 Tl (1 at 3.37, 2 at 3.41 and 1 at 3.79 Å)", "Cl2": "1 V at 2.38 Å, 1 Li at 2.49 Å and 4 Tl at 3.39 to 3.79 Å"}, "shortest_distances_of_other_pairs_Å": {"Li–V": 2.96}, "lowest_mixture_of_other_formulas": [{"formula": "Tl3V2Cl9", "space_group": "P6_3/mmc", "share_of_atoms": 0.7, "formation_energy_eV_per_atom": -1.391, "structure_is_by_analogy": true}, {"formula": "LiCl", "space_group": "Fm-3m", "share_of_atoms": 0.2, "formation_energy_eV_per_atom": -2.07, "structure_is_from": "the Materials Project"}, {"formula": "TlCl", "space_group": "Pm-3m", "share_of_atoms": 0.1, "formation_energy_eV_per_atom": -1.158, "structure_is_from": "the Materials Project"}], "energy_above_that_mixture_meV_per_atom": -6}, "repeats": [{"of": "relaxation and ground state", "report": ["VASP relaxed LiTl₂VCl₆ again in r²SCAN+U+rVV10, from our DFT code's structure and magnetic order, with VASP's own PAW files. Our DFT code's values are in brackets.", "It has space group C2/m (within 0.1 Å of space group P-3m1), with a = 11.866 Å (11.866 Å), b = 6.821 Å (6.820 Å), c = 5.923 Å (5.924 Å), β = 90.22° (90.27°), and no atom shifted by more than 0.008 Å within the cell.", "Formation energy: −1.510 eV per atom (−1.509).", "Volume: 23.97 Å³ per atom (23.97).", "Gap: 1.42 eV (1.49).", "Largest site moment: 1.73 μB (1.73).", "VASP's U acts within its atomic spheres, on other orbitals than our DFT code's, so the codes differ more than they would without a U. VASP's fitted energies for V and Cl were matched to our DFT code's results, so the formation energies agree partly by construction.", "The repeat ended in the magnetic order that it was started in.", "VASP can't search for the lowest filling of the d orbitals, so it was started from the one that our DFT code found, and kept that. Started from free atoms instead, it finds another filling, with a gap of about 1.4 eV, within 2 meV per atom of it."], "run_times": {"this_calculation": ["The learned potential PET-OMat, finite-difference Hessian to precondition DFT's relaxation (20 atoms): 8 s on 4 vCPUs (Intel Xeon)."]}}], "notes_on_the_results": {"notes": ["The crystal's structure is within 0.1 Å of space group P-3m1.", "The crystal's relaxation began in space group P-3m1 with 10 atoms in the primitive cell, and didn't keep that symmetry.", "Through its 6 Cl, Li shares faces with 6 Tl and 2 V, and corners with 6 Tl. Through its 12 Cl, Tl shares faces with 3 Li, 8 Tl and 3 V, and corners with 3 Li, 6 Tl and 3 V. Through its 6 Cl, V shares faces with 2 Li and 6 Tl, and corners with 6 Tl.", "Occupations of the d shells' natural orbitals, out of 1 for each spin, with U = 1 eV on V: V, majority 0.99 × 2, 0.30, 0.28, 0.14 and minority 0.24, 0.23, 0.09, 0.07 × 2.", "The electrons with a U may settle in several states, and this is the lowest that a search found in this cell. The orbitals with a U have less symmetry than the starting structure, and the atoms were free to follow."]}, "run_times": {"relaxation_and_ground_state": ["Our DFT code, r²SCAN+U+rVV10 single point (10 atoms, 48 k-points, spin-polarised): 29 s on 4 vCPUs (Intel Xeon).", "Our DFT code, r²SCAN+U+rVV10 search for the lowest filling of the orbitals, 3 runs (spin-polarised, light settings): from 87 s (10 atoms, 12 k-points) to 4.0 min (10 atoms, 18 k-points) on 4 vCPUs (Intel Xeon), summing to 8.2 min.", "Our DFT code, r²SCAN+U+rVV10 single point, 13 runs: from 14 s (10 atoms, 48 k-points, spin-polarised) to 2.0 min (20 atoms, 16 k-points, spin-polarised, light settings) on 4 vCPUs (Intel Xeon), summing to 6.3 min.", "Our DFT code, r²SCAN+U+rVV10 single point, 5 runs (20 atoms, 24 k-points, spin-polarised, light settings): 10 to 18 s each on 16 vCPUs (Intel Xeon), summing to 65 s.", "Our DFT code, r²SCAN+U+rVV10 relaxation, 6 runs (spin-polarised): from 9 s (10 atoms, 48 k-points, 2 steps) to 35 s (10 atoms, 48 k-points, 6 steps) on 16 vCPUs (Intel Xeon), summing to 2.3 min.", "Our DFT code, r²SCAN+U+rVV10 single point with band energies, 3 runs (20 atoms, spin-polarised): from 16 s (18 k-points, bands at 12 k-points) to 39 s (96 k-points, bands at 64 k-points) on 16 vCPUs (Intel Xeon), summing to 87 s.", "Our DFT code, r²SCAN+U+rVV10+SOC single point with band energies (20 atoms, 18 k-points, bands at 12 k-points): 27 s on 16 vCPUs (Intel Xeon).", "Together these used 2.4 vCPU-hours."]}}